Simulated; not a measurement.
{"formula": "RbScTe2", "space_group": "P6_3/mmc", "property": "band gap", "method": {"name": "HSE06, without phonons or spin–orbit coupling, but for the values that name the coupling", "program": "dft", "known_error": "In our tests on 150 semiconductors to which it gave 1 to 4 eV, HSE06 missed the measured gap by 0.3 eV on average, and was up to about 1 eV too narrow in ionic ones."}, "notes": ["The change that spin–orbit coupling makes to the gap is from HSE06 made self-consistent with it.", "In our tests on 16 gaps under 4 eV, HSE06 with the coupling was 0.2 eV narrower than measured on average, and it can be 1 eV narrower in an ionic crystal."], "structure": {"cell": {"a": 4.295, "c": 16.809}, "sites": [["Rb", "2c", "1/3", "2/3", 0.25], ["Sc", "2a", 0, 0, 0], ["Te", "4f", "1/3", "2/3", 0.5958]], "relaxed_in": "r²SCAN+rVV10", "starting_structure": "a calculated one from the Alexandria database"}, "values": {"band_gap_eV": 1.62, "gap_type": "indirect", "valence_top_at": "Γ", "conduction_bottom_at": "M", "least_direct_gap_eV": 2.28, "least_direct_gap_at": "Γ", "band_gap_with_spin_orbit_eV": 1.3, "least_direct_gap_with_spin_orbit_eV": 1.96}, "ground_state": {"method": "r²SCAN+rVV10", "program": "dft", "energy_above_hull_meV_per_atom": 0, "band_gap_eV": 1.14, "band_gap_with_spin_orbit_eV": 0.85, "magnetic_order": "none"}, "run_times": {"this_property": ["HSE06 single point with band energies (8 atoms, 98 k-points, bands at 2 k-points): 42 s on 16 vCPUs (Intel Xeon).", "HSE06 single point (8 atoms, 16 k-points): 7 s on 16 vCPUs (Intel Xeon).", "HSE06+SOC single point (8 atoms, 16 k-points): 2.0 min on 16 vCPUs (Intel Xeon).", "Together these used 45 vCPU-minutes."]}}